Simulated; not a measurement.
{"formula": "Cu2SnS2", "space_group": "Pm", "property": "band gap under pressure", "method": {"name": "r²SCAN, from cells of slightly less and more volume with the shape and atoms relaxed, at 0 K", "program": "dft", "known_error": "In our tests of r²SCAN on nine mostly stiff crystals without moments, the gap's dE/d ln V was on average 1.0 eV from the measured one and its dE/dP 7 meV per GPa, though a soft crystal's error per GPa can be many times that."}, "notes": ["The slopes leave out spin–orbit coupling, which can change them.", "The remaining notes are on the crystal's structure and ground state.", "r²SCAN puts Cu's and Ag's filled d levels too high, so such a compound's gap is typically 0.6 to 1.1 eV too narrow, and can close."], "caution": "Some of these results are doubtful; see the notes after them.", "values": {"gap_slope_with_pressure_meV_per_GPa": -1.3, "gap_slope_with_log_volume_eV": 0.05, "least_direct_gap_slope_with_log_volume_eV": null, "hydrostatic_bulk_modulus_GPa": 35.7}, "structure": {"cell": {"a": 4.289, "b": 3.869, "c": 6.351, "beta": 109.23}, "sites": [["Cu", "1a", 0, 0, 0], ["Cu", "1b", 0.359, 0.5, 0.9006], ["Sn", "1a", 0.6546, 0, 0.4091], ["S", "1a", 0.4754, 0, 0.7646], ["S", "1b", 0.2089, 0.5, 0.2111]], "relaxed_in": "r²SCAN", "starting_structure": "a calculated one from the Alexandria database"}, "ground_state": {"method": "r²SCAN", "program": "dft", "energy_above_hull_meV_per_atom": 108, "band_gap_eV": 0.69, "band_gap_with_spin_orbit_eV": 0.66, "magnetic_order": "none"}, "notes_on_the_results": {"notes": ["With 2% less and more volume (steps of 0.02 in ln V), and the shape and atoms relaxed, the pressure changes by +0.76 and −0.67 GPa, which is a bulk modulus of 35.7 GPa. Each 1% of volume changes a by 0.82%, b by 0.01% and c by 0.23%, and the angles too.", "The r²SCAN gap changes by −3 meV when squeezed and by −2 meV when stretched, so dE/d ln V is 0.05 eV and dE/dP is −1.3 meV per GPa. The two sides differ, so that slope is rough.", "The least direct gap changes by −6 meV when squeezed and by +16 meV when stretched. Those make no single slope. The squeezed side alone gives a dE/d ln V of 0.30 eV and the stretched side 0.80, and neither counts as a result.", "A slope of under 1 eV in the volume is within the method's error, so even its sign is unsure."]}, "run_times": {"this_property": ["r²SCAN relaxation in a fixed cell, 7 runs (5 atoms, 400 k-points): from 8 s (1 step) to 17 s (6 steps) on 16 vCPUs (AMD EPYC), summing to 83 s.", "r²SCAN single point with band energies, 3 runs (5 atoms, 216 k-points, bands at 101 k-points): 9 to 15 s each on 4 vCPUs (AMD EPYC), summing to 34 s.", "Together these used 24 vCPU-minutes."]}}